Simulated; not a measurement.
{"formula": "LaCrS3", "space_group": "Pnma", "property": "dielectric response", "method": {"name": "r²SCAN finite displacements for the vibrations and the Born charges, by forces and Berry phases, and PBEsol+U (U = 2.8 eV on Cr) perturbation theory for the electronic permittivity, at 0 K, in its magnetic order", "program": "dft", "known_error": "In our tests on magnetic insulators, nearly all with a U, PBEsol's electronic permittivity on its own structures was typically 17% above the measured one (17 crystals, whose mean errors ran from 5 to 40%), and in CrN, where it stood in as it does here, both permittivities were about 35% above those of one measured film."}, "notes": ["The indices and the reflectance, at normal incidence, hold well below the gap and above the vibrations, and the polarisability is by Clausius and Mossotti's relation. A single permittivity is a mean over directions, and the single index and the reflectance follow from the mean electronic permittivity. The principal indices are listed lowest first, and the birefringence is their spread.", "Tensors have x along a and y in the plane of a and b, and a Born tensor is that of the atom at its site's listed position, with a row for each direction of the field. An element's sites are numbered in the structure's order.", "The listed frequencies are harmonic, at Γ and transverse, with each degenerate set given once. Stability away from Γ wasn't calculated.", "The remaining notes are on the crystal's structure and ground state.", "r²SCAN can choose the wrong magnetic order, or give one to a crystal that really has none."], "caution": "Some of these results are doubtful; see the notes after them.", "structure": {"cell": {"a": 7.837, "b": 3.817, "c": 13.259}, "sites": [["La", "4c", 0.088, 0.25, 0.1706], ["Cr", "4c", 0.3454, 0.25, 0.9475], ["S", "4c", 0.1981, 0.25, 0.7896], ["S", "4c", 0.3337, 0.25, 0.5043], ["S", "4c", 0.4833, 0.25, 0.1076]], "relaxed_in": "r²SCAN", "starting_structure": "a calculated one from the Materials Project"}, "values": {"static_permittivity": 21.1, "electronic_permittivity": 11.5, "ionic_permittivity": 9.67, "refractive_index": 3.39, "principal_refractive_indices": [3.225, 3.342, 3.58], "birefringence": 0.355, "reflectance_below_the_gap": 0.296, "electronic_polarisability_Å3_per_formula_unit": 18.4, "static_permittivity_tensor": [[21.1, 0, 0], [0, 22.1, 0], [0, 0, 20.3]], "electronic_permittivity_tensor": [[11.2, 0, 0], [0, 12.8, 0], [0, 0, 10.4]], "born_charges_e": [{"site": "La", "mean": 4.46, "tensor": [[4.6, 0, -0.27], [0, 3.81, 0], [0.15, 0, 4.98]]}, {"site": "Cr", "mean": 2.47, "tensor": [[1.79, 0, 0.54], [0, 3.74, 0], [0.46, 0, 1.87]]}, {"site": "S1", "mean": -2.47, "tensor": [[-2.76, 0, 0.2], [0, -2.21, 0], [0.16, 0, -2.44]]}, {"site": "S2", "mean": -2.42, "tensor": [[-1.76, 0, -0.53], [0, -3.36, 0], [-0.36, 0, -2.15]]}, {"site": "S3", "mean": -2.04, "tensor": [[-1.88, 0, -0.37], [0, -1.98, 0], [-0.11, 0, -2.26]]}], "infrared_active_frequencies_cm-1": [82, 97, 107, 114, 131, 145, 147, 207, 208, 214, 235, 247, 263, 272, 274, 289, 292, 302, 316, 318, 349, 372], "permittivity_that_each_adds": [0.0, 0.52, 0.27, 1.22, 2.18, 0.03, 0.17, 0.65, 0.51, 0.5, 1.71, 0.17, 0.06, 0.01, 0.6, 0.48, 0.03, 0.08, 0.0, 0.05, 0.39, 0.03], "other_optical_frequencies_cm-1": [65, 72, 78, 95, 102, 106, 110, 122, 127, 129, 143, 149, 162, 182, 205, 206, 214, 223, 229, 233, 235, 252, 258, 258, 271, 280, 287, 289, 294, 303, 307, 314, 320, 327, 341], "highest_polar_longitudinal_frequency_cm-1": 374}, "ground_state": {"method": "r²SCAN", "program": "dft", "energy_above_hull_meV_per_atom": 0, "magnetic_order": "antiferromagnetic"}, "notes_on_the_results": {"notes": ["Perturbation theory here doesn't take r²SCAN with spin, so the electronic permittivity is PBEsol+U's, on the same structure. HSE06 gave no electronic permittivity. The response to a field didn't converge with the k-points of our usual mesh, and no finer one was run. So PBEsol stood in for HSE06, with a U of 2.8 eV on Cr. In our tests PBEsol+U's value was 8 to 34% above HSE06's in seven magnets, and 81% in one with a narrow gap, so it doesn't compare well with another crystal's in HSE06.", "Of the 9.67 that the ions add to the mean permittivity, 2.18 comes from the vibration at 131 cm⁻¹ (kinetic energy 42% La, 38% S and 20% Cr), 1.71 from that at 235 cm⁻¹ (83% S and 14% Cr) and 1.22 from that at 114 cm⁻¹ (46% La, 33% S and 21% Cr). The lowest vibration that adds 0.1 or more is at 97 cm⁻¹ (82% La and 11% S), and adds 0.52. The polar vibrations' mean frequency, weighted by what each adds and taken over inverse squares, is 155 cm⁻¹.", "The lowest optical vibration's kinetic energy is 89% La and 10% S, and the highest one's 54% S and 46% Cr.", "With so narrow a gap the electronic permittivity can be far off.", "The structure's symmetry forbids piezoelectricity.", "For comparison, the crystal was relaxed again and calculated wholly in PBEsol, with a U of 2.8 eV on Cr. Its volume there is 3.5% smaller. That gives a mean electronic permittivity of 11.89 and a static one of 20.2, with the lowest vibration at 68 cm⁻¹. That relaxation, and any run in PBEsol with phonons or Berry phases, count in this record's times, but not in its values.", "The remaining notes are on the crystal's structure and ground state.", "Without a U, the gap in r²SCAN of a compound with moments on an open d shell can be several times too narrow."]}, "run_times": {"this_property": ["r²SCAN finite-difference Γ-point phonons with their ground state (20 atoms, 120 k-points, spin-polarised): 25 min on 16 vCPUs (AMD EPYC).", "r²SCAN single point with Berry-phase polarisation, 21 runs (20 atoms, 150 k-points, spin-polarised): 2.7 to 5.8 min each on 16 vCPUs (AMD EPYC), summing to 89 min.", "HSE06 single point (20 atoms, 24 k-points, spin-polarised): 1.8 min on 16 vCPUs (AMD EPYC).", "HSE06 DFPT permittivity and Born charges with their ground state (20 atoms, 24 k-points, spin-polarised): 82 min on 32 vCPUs (Intel Xeon).", "PBEsol+U single point, 18 runs (20 atoms, spin-polarised): from 14 s (16 k-points, light settings) to 37 s (24 k-points) on 4 vCPUs (AMD EPYC), summing to 7.2 min.", "PBEsol+U single point, 3 runs (20 atoms, spin-polarised): from 29 s (120 k-points) to 40 s (128 k-points) on 16 vCPUs (AMD EPYC), summing to 1.7 min.", "PBEsol+U search for the lowest filling of the orbitals, 3 runs (20 atoms, 8 k-points, spin-polarised, light settings): 13 to 27 s each on 4 vCPUs (AMD EPYC), summing to 56 s.", "PBEsol+U single point with band energies, 4 runs (20 atoms, 120 k-points, spin-polarised): from 26 s (bands at 4 k-points) to 86 s (bands at 96 k-points) on 16 vCPUs (AMD EPYC), summing to 3.7 min.", "PBEsol+U DFPT permittivity and Born charges with their ground state (20 atoms, 120 k-points, 1,080-point k-mesh for the field's response in a reduced basis, spin-polarised): 9.9 min on 32 vCPUs (AMD EPYC).", "PBEsol+U relaxation (20 atoms, 48 k-points, spin-polarised, 5 steps): 27 s on 16 vCPUs (AMD EPYC).", "PBEsol+U DFPT Γ-point phonons, permittivity and Born charges with their ground state (20 atoms, 120 k-points, 1,200-point k-mesh for the field's response in a reduced basis, spin-polarised): 55 min on 32 vCPUs (AMD EPYC).", "Together these used 112 vCPU-hours."]}}